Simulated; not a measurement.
{"formula": "GdYScSbO7", "space_group": "Imma", "property": "effective masses", "method": {"name": "r²SCAN without spin–orbit coupling or phonons, as the bare bands' conductivity masses, averaged over each edge's carriers at 300 K", "program": "The DFT code and BoltzTraP2 26.3.1", "known_error": "We have no test on magnets, whose masses depend strongly on the functional."}, "notes": ["A carrier's mass is the harmonic mean over directions.", "The distance to the next band is the least at one k-point, among the states within 0.1 eV of the edge.", "The moments are held in their order, which a real crystal may have lost at 300 K. Another order, even of nearly the same energy, can halve or double a heavy mass.", "Coordinates of k are in the reciprocal axes of the conventional cell.", "The remaining notes are on the crystal's structure and ground state.", "The gap in r²SCAN is typically 20 to 30% too narrow, by our tests.", "r²SCAN can choose the wrong magnetic order, or give one to a crystal that really has none."], "values": {"electron_mass_mₑ": 0.61, "electron_masses_by_direction_mₑ": {"along c": 0.56, "along a": 0.62, "along b": 0.65}, "electron_density_of_states_mass_mₑ": 0.59, "effective_density_of_conduction_states_at_300_K_per_cm3": 1.1e+19, "conduction_bottom_at": "Γ", "distance_to_the_next_conduction_band_of_its_spin_eV": 0.66, "hole_mass_mₑ": 1.3, "hole_masses_by_direction_mₑ": {"along a": 0.6, "along b": 2.0, "along c": 4.7}, "hole_density_of_states_mass_mₑ": 1.6, "effective_density_of_valence_states_at_300_K_per_cm3": 5.2e+19, "valence_top_at": "zone-boundary point k = (0, 0, 1)", "distance_to_the_next_valence_band_of_its_spin_eV": 0.25}, "structure": {"cell": {"a": 7.308, "b": 7.404, "c": 10.357}, "sites": [["Gd", "4a", 0, 0, 0], ["Y", "4c", 0.25, 0.25, 0.25], ["Sc", "4d", 0.25, 0.25, 0.75], ["Sb", "4b", 0, 0, 0.5], ["O", "4e", 0, 0.25, 0.1322], ["O", "4e", 0, 0.25, 0.4292], ["O", "4e", 0, 0.25, 0.8478], ["O", "16j", 0.1991, 0.0292, 0.6259]], "relaxed_in": "r²SCAN", "starting_structure": "a calculated one from the Materials Project"}, "ground_state": {"method": "r²SCAN", "program": "dft", "energy_above_hull_meV_per_atom": 0, "magnetic_order": "antiferromagnetic"}, "run_times": {"this_property": ["r²SCAN single point with band energies, 5 runs (22 atoms, 5×5×5 k-mesh, spin-polarised): from 34 s (bands at 57 k-points) to 1.8 min (bands at 320 k-points) on 16 vCPUs (Intel Xeon), summing to 5.4 min.", "BoltzTraP2, band interpolation and Boltzmann transport (22 atoms, 8 bands, 569 irreducible k-points): 5 s on 4 vCPUs (Intel Xeon).", "Together these used 86 vCPU-minutes."]}}